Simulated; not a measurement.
{"formula": "CaBeAsH", "space_group": "R-3m", "property": "refractive index and optical absorption", "method": {"name": "r²SCAN by independent particles, moved to HSE06's gap, without excitons, local fields, phonons or spin–orbit coupling", "program": "dft", "known_error": "In our tests on 54 crystals with direct gaps over 1.2 eV, it missed the refractive index measured below the gap by 3% on average, while Abbe numbers were about a quarter too high, and absorption near the edge was often only half the measured."}, "notes": ["The onsets share the error of HSE06's gap. In our tests on 150 semiconductors to which it gave 1 to 4 eV, HSE06 missed the measured gap by 0.3 eV on average, and was up to about 1 eV too narrow in ionic ones.", "Coordinates of k are in the reciprocal axes of the conventional cell."], "caution": "Some of these results are doubtful; see the notes after them.", "values": {"refractive_index_at_long_wavelengths": 2.64, "electronic_permittivity": 6.97, "refractive_index_at_589_nm": 2.88, "refractive_index_at_589_nm_by_polarisation": {"across c": 2.92, "along c": 2.8}, "birefringence_at_long_wavelengths": 0.078, "birefringence_at_589_nm": 0.113, "abbe_number": null, "onset_of_direct_absorption_at_1_per_μm_eV": 2.82, "onset_above_band_gap_eV": 1.41, "onset_of_direct_absorption_at_10_per_μm_eV": 3.17, "direct_absorption_at_589_nm_per_μm": 0, "efficiency_of_an_ideal_solar_cell_0.5_μm_thick_by_direct_absorption_percent": 2.8}, "structure": {"cell": {"a": 3.881, "c": 28.887}, "sites": [["Ca", "3a", 0, 0, 0], ["Ca", "3b", 0, 0, 0.5], ["Be", "6c", 0, 0, 0.2446], ["As", "6c", 0, 0, 0.4003], ["H", "6c", 0, 0, 0.1924]], "relaxed_in": "r²SCAN", "starting_structure": "a calculated one from the Alexandria database"}, "ground_state": {"method": "r²SCAN", "program": "dft", "energy_above_hull_meV_per_atom": 46, "magnetic_order": "none"}, "notes_on_the_results": {"notes": ["Every transition is moved up by 0.50 eV, which makes the least direct gap 2.81 eV, as in HSE06. The band gap in HSE06 is 1.41 eV, and without phonons nothing is absorbed between the two.", "The transition across r²SCAN's least direct gap, at the zone-boundary point k = (0, 0.5, 1), is allowed: its Kane energy 2|p|²/m is 1.13 eV, as a mean over polarisations (0.88 across c and 1.6 along c).", "The polarisations' onsets lie close together: their spread, from where one reaches 1 per μm to where all do, is 0.01 eV.", "Up to 10 eV, the mean ε₂, smoothed by 0.1 eV, has peaks of 11 at 4.6 eV and 12 at 6.1 eV.", "The mean index rises by 0.2380 from 656 to 486 nm, for an Abbe number of 7.9, which doesn't count, since with phonons the crystal would absorb some of that light across its indirect gap.", "Sunlight (AM1.5G) offers 32.7 mA/cm² above the band gap of 1.41 eV, of which a film 500 nm thick on a mirror, with no reflection at its front, absorbs 2.9 by direct transitions. With only the radiative loss of a perfect absorber with that gap, a film's efficiency would be 2.8%. With so indirect a gap a real film also absorbs with a phonon's help, as silicon does, and could be far more efficient.", "Spin–orbit coupling, which is left out, narrows the band gap by 0.09 eV, and may move the onsets by as much.", "The remaining notes are on the crystal's structure and ground state.", "The crystal lies 46 meV per atom above another structure of this formula, one from our own calculations in space group P3m1.", "At its size, the gap in r²SCAN is typically 20 to 40% too narrow, by our tests, and can be under half the real one."]}, "run_times": {"this_property": ["HSE06 single point with band energies (8 atoms, 121 k-points, bands at 3 k-points): 23 s on 16 vCPUs (Intel Xeon).", "r²SCAN single point with independent-particle optics (8 atoms, 147 k-points, 65 bands, k·p interpolation between the k-points): 37 s on 4 vCPUs (Intel Xeon).", "r²SCAN single point with independent-particle optics (8 atoms, 147 k-points, 1 k-point for the optics, 23 empty bands): 12 s on 4 vCPUs (Intel Xeon).", "Together these used 9.4 vCPU-minutes."]}}